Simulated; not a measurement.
{"reaction": "[Hg(H₂O)₆]²⁺ + C₁₀H₁₂N₂O₈⁴⁻ ⇌ [Hg(C₁₀H₁₂N₂O₈)(H₂O)]²⁻ + 5 H₂O", "what": "Binding of C₁₀H₁₂N₂O₈⁴⁻, to give Hg(II) with 1 × ethylenediaminetetraacetate, at a net charge of −2", "ligand": {"name": "ethylenediaminetetraacetate", "as_a_neutral_molecule": "C₁₀H₁₆N₂O₈", "SMILES_without_its_movable_protons,_and_with_its_donors_numbered": "[O-:3]C(=[O:7])C[N:1](CC([O-:4])=[O:8])CC[N:2](CC([O-:5])=[O:9])CC([O-:6])=[O:10]"}, "about": "An equilibrium in water at 25 °C and infinite dilution, of the sort that decides what wet etches, cleans and polishes dissolve and keep in solution. A complex here has one central atom, and is given in its lowest form found, with whatever number of bound waters that has. Ions and ligands are crossed to fill series, so many of these species would really precipitate, polymerise or react further, or form too slowly to be seen, and none of that is considered.", "series": ["Binding of C₁₀H₁₂N₂O₈⁴⁻, to give M(II) with 1 × ethylenediaminetetraacetate, at a net charge of −2", "Binding of L, with a charge of −4, to give Hg(II) with 1 × L, at a net charge of −2", "Binding of C₁₀H₁₂N₂O₈⁴⁻, to give Hg(II) with n × ethylenediaminetetraacetate, at a net charge of +2 − 4n"], "method": {"solvent": "There are two models of the water, both inside a continuum. The fuller one gives each solute 12 explicit outer waters, beyond any that are bound to its centre. The other has no outer waters. The continuum has no hydrogen bonds, and hydrates small or highly charged ions too weakly, so without outer waters a reaction that neutralises charge is often too favourable by many powers of ten.", "structures": "The learned potential OrbMol-v2, with a cheap continuum and corrections from DFT, searched the number of bound waters, the donors, the protons' places, the shape and the conformation. The lowest forms were then relaxed in B3LYP-D4 by PySCF, in C-PCM water with SMD's radii, with def2-SVP on H to F, def2-TZVP on heavier atoms (less the main groups' f functions), and diffuse functions on N, chalcogens and halogens. They were ranked by their free energy in ωB97M-V, the main method, less 8 kJ/mol for each bound water, which is our estimate of its gain from outer waters. The lowest was given outer waters, as were any close second and any likely form with one or two more bound waters, which may last only among outer ones. The lowest of those was then taken, by that method and the potential's vibrations, or by DFT's own where those were in doubt. It's used in every method. The model with no outer waters uses the form from which that cluster was begun, which needn't be its own lowest. Except under its clusters, a species is described below as it is with no outer waters.", "outer_waters": "The learned potential searched about 250 arrangements of the outer waters on that form, and B3LYP-D4 relaxed the whole of the likeliest cluster in which the solute keeps its protons and ligands. Its vibrations are from one-sided differences of DFT's forces, less the potential's estimate of their anharmonic error. A solute X has the chemical potential of X(H₂O)₁₂, less that of (H₂O)₁₂ at a twelfth of the liquid's concentration. One minimum so stands for the liquid's many arrangements. Bound waters may come off as it relaxes, which leaves more than 12 outer ones, and those further ones are subtracted at water's own chemical potential. The solute's conformation isn't searched again among the waters, so it may keep an inner hydrogen bond that they would really open. A free ligand, or an ion with only water's ligands, usually has the mean of two or three independent searches. Any CCSD(T) value with outer waters is ωB97M-V's, plus what CCSD(T) changes in the reaction without them, in which each proton is for this counted as H₃O⁺ less H₂O. There is none if a species has another form among the waters.", "free_energies": "All methods share the terms for nuclear motion: a rigid rotor with B3LYP-D4's unscaled harmonic vibrations, from differences of its forces, with Grimme's free-rotor entropy for modes under about 100 cm⁻¹. Small imaginary wavenumbers, which waters' nearly free turns often give, count as real. The terms include the spin's multiplicity and the symmetry number, which for a complex and its clusters is that of its donors on the nearest ideal polyhedron, halved if it's chiral and its ligand isn't. A linear complex has the whole molecule's, if that is larger. Other forms, conformers and orbital degeneracy aren't counted. Solutes are at 1 mol/L, and water is the pure liquid.", "energies": "Final energies are single points by PySCF, in the def2-TZVPD basis with density fitting, in SMD's continuum of water at 25 °C, with SMD18's radii for Br and I and at least 2 Å for each metal. Elements past Kr have def2's scalar-relativistic core potentials, and there is no other relativity, no spin–orbit coupling and no counterpoise correction. The second continuum is C-PCM, with 1.2 times the van der Waals radii (1.32 Å for H, and at least 2.4 Å for metals) and no surface tensions. The values in a vacuum are on the same structures. There most ions with two or more negative charges don't bind their last electrons, which only the basis holds in.", "water": "With outer waters, a water molecule's chemical potential is the step from (H₂O)₁₂ to (H₂O)₁₃, by the means of about 16 searches of each. Without them, it's that of one molecule in the continuum, at 55.34 mol/L.", "properties": "Charges, spins and Wiberg's bond orders are of ωB97M-V's orbitals in SMD, in intrinsic atomic orbitals that are built on the free atoms' Hartree–Fock orbitals. The frontier levels are that calculation's too, where the lowest empty one is often a diffuse state, and the dipole is about the centre of mass.", "tests": "Of 464 species that were searched again with twice the starts, 13 came out over 14 kJ/mol lower with outer waters, which is 2.5 powers of ten in a constant, and 13 as much higher. The largest fall was 25 kJ/mol. Of 925 searches of outer waters on ions that had several, 1 ended over 25 kJ/mol above their middle one, or the lower of two. Such a stray is left out, but wouldn't be noticed in a complex with a ligand, which nearly always has only one. In 189 reactions with no outer waters, ωB97M-V/def2-QZVPPD was 2.9 kJ/mol from the main method on average (4.2% of their free energies' mean size). In 189 reactions with no outer waters, ωB97M-V by Psi4 was 0.9 kJ/mol from the main method on average (1.3% of their free energies' mean size).", "runs": "The runs below include those on rival forms, whose warnings needn't apply to the forms that are used."}, "results": [{"model": "with 12 outer waters", "equation": "[Hg(H₂O)₆]²⁺ + C₁₀H₁₂N₂O₈⁴⁻ ⇌ [Hg(C₁₀H₁₂N₂O₈)(H₂O)]²⁻ + 5 H₂O", "known_error": "Against 553 binding constants that were measured, or follow from measured constants, ωB97M-V's values with 12 outer waters were 2.5 powers of ten off on average (50% of their mean size), with a mean error of +1.8. The other methods' average misses were: PBE0-D3(BJ) 3.3, r²SCAN-D4 2.9, CCSD(T) 2.5 (on 131). Between like-charged cases that differ only in the ion or the ligand, the 2741 changes were off by 67% of their measured mean size, and 92% of the 1754 of a power of ten or more had the right sign. Within one oxidation state, the 2708 changes were off by 67% of their measured mean size, and 92% of the 1736 of a power of ten or more had the right sign. The check of ωB97M-V, whose marks were 2 powers of ten, 50% and 85%, was missed. For the 80 with a ligand that we class, like this one, as binding by three or more donors, the mean error was +6.2, with a standard deviation of 4.0. For the 20 with this case's charges, the mean error was +9.3, with a standard deviation of 4.6. For the 16 with this ion, the mean error was +0.4, with a standard deviation of 3.3. For the 21 with this ligand, the mean error was +11.7, with a standard deviation of 2.4.", "scatter": "Independent searches of one solute's outer waters scatter by about 6 kJ/mol, which here is a standard deviation of about 1.4 in the value.", "log₁₀ K of binding": {"ωB97M-V": 34.2, "PBE0-D3(BJ)": 36.3, "r²SCAN-D4": 36.8}, "agreement": "The 3 methods agree in sign, and span 2.6, or 8% of ωB97M-V's value. They share the structures and the model of the water, whose errors aren't in that spread."}, {"model": "with no outer waters", "equation": "[Hg(H₂O)₆]²⁺ + C₁₀H₁₂N₂O₈⁴⁻ ⇌ [Hg(C₁₀H₁₂N₂O₈)(H₂O)]²⁻ + 5 H₂O", "known_error": "Against 553 binding constants that were measured, or follow from measured constants, ωB97M-V's values with no outer waters were 9.3 powers of ten off on average (185% of their mean size), with a mean error of +9.3. The other methods' average misses were: PBE0-D3(BJ) 10.0, r²SCAN-D4 10.1, LC-ωPBE-D3(BJ) 10.4, CCSD(T) 9.1 (on 188). Between like-charged cases that differ only in the ion or the ligand, the 2741 changes were off by 121% of their measured mean size, and 93% of the 1754 of a power of ten or more had the right sign. Within one oxidation state, the 2708 changes were off by 120% of their measured mean size, and 93% of the 1736 of a power of ten or more had the right sign. The check of ωB97M-V, whose marks were 2 powers of ten, 50% and 85%, was missed. For the 80 with a ligand that we class, like this one, as binding by three or more donors, the mean error was +16.8, with a standard deviation of 9.9. For the 20 with this case's charges, the mean error was +22.1, with a standard deviation of 4.2. For the 16 with this ion, the mean error was +5.6, with a standard deviation of 5.1. For the 21 with this ligand, the mean error was +27.0, with a standard deviation of 9.8.", "log₁₀ K of binding": {"ωB97M-V": 44.3, "PBE0-D3(BJ)": 45.3, "r²SCAN-D4": 46.0, "LC-ωPBE-D3(BJ)": 46.6}, "agreement": "The 4 methods agree in sign, and span 2.3, or 5% of ωB97M-V's value. They share the structures and the model of the water, whose errors aren't in that spread.", "in_another_continuum": {"ωB97M-V in C-PCM": 57.1}}], "free_energy's_parts_kJ_per_mol": {"ωB97M-V energy in a vacuum": -2567.3, "ωB97M-V SMD solvation": 2381.1, "B3LYP-D4 nuclear motion, with spin and symmetry": -66.9, "total with no outer waters": -253.1, "ωB97M-V change to the model with outer waters": 58.0, "total with 12 outer waters": -195.1}, "species": [{"species": "[Hg(H₂O)₆]²⁺", "spin": "singlet", "coordination_number": 6, "shape": "octahedral", "bonds_to_the_centre": [{"donor": "H₂O", "B3LYP-D4_lengths_Å": [2.402, 2.407, 2.409, 2.412, 2.415, 2.415], "ωB97M-V_bond_orders": [0.13, 0.12, 0.12, 0.12, 0.12, 0.12]}], "ωB97M-V_charges_e": {"Hg": 1.53, "H₂O, on average": 0.08}, "most_positive_proton": {"on": "O", "ωB97M-V_charge_e": 0.434, "B3LYP-D4_bond_length_Å": 0.972}, "ωB97M-V_levels_eV": {"highest filled": -11.367, "lowest empty": -0.404}, "ωB97M-V_dipole_D": 6.81, "ωB97M-V_SMD_solvation_energy_kJ_per_mol": -915.9, "B3LYP-D4_zero_point_energy_kJ_per_mol": 376.8, "B3LYP-D4_symmetric_stretch_of_the_bonds_to_the_centre_cm⁻¹": 297, "symmetry_number": 24, "searched": {"relaxations by the learned potential": 264, "constitutions ranked by DFT": 12, "forms that DFT began to relax": 9}, "other_forms": [{"form": "[Hg(H₂O)₇]²⁺", "spin": "singlet", "shape": "capped octahedral", "donors": {"H₂O": 7}, "free_energy_above_it_with_no_outer_waters_kJ_per_mol": {"ωB97M-V": 3.3, "PBE0-D3(BJ)": 9.0, "r²SCAN-D4": 0.2, "LC-ωPBE-D3(BJ)": 9.9}}, {"form": "[Hg(H₂O)₅]²⁺", "spin": "singlet", "shape": "trigonal bipyramidal", "donors": {"H₂O": 5}, "free_energy_above_it_with_no_outer_waters_kJ_per_mol": {"ωB97M-V": 6.7, "PBE0-D3(BJ)": 5.3, "r²SCAN-D4": 10.8, "LC-ωPBE-D3(BJ)": 2.3}}], "forms_compared_with_outer_waters": {"about": "Each is from its own search, and as DFT left it. Their free energies are by ωB97M-V and the learned potential's vibrations, and are unsure by about 10 kJ/mol. ", "forms": [{"form": "[Hg(H₂O)₆]²⁺", "spin": "singlet", "shape": "octahedral", "donors": {"H₂O": 6}, "free_energy_kJ_per_mol": 0}, {"form": "[Hg(H₂O)₇]²⁺", "spin": "singlet", "shape": "capped octahedral", "donors": {"H₂O": 7}, "free_energy_kJ_per_mol": 2}]}, "its_clusters_with_outer_waters": [{"hydrogen_bonds_given_to_the_outer_waters": 11, "hydrogen_bonds_taken_from_them": 4, "ωB97M-V_charge_on_them_e": 0.54, "B3LYP-D4_bonds_to_the_centre_Å": {"H₂O": [2.386, 2.406, 2.412, 2.422, 2.432, 2.455]}, "ωB97M-V_chemical_potential_less_that_with_no_outer_waters_kJ_per_mol": -19.4}, {"hydrogen_bonds_given_to_the_outer_waters": 11, "hydrogen_bonds_taken_from_them": 3, "ωB97M-V_charge_on_them_e": 0.63, "B3LYP-D4_bonds_to_the_centre_Å": {"H₂O": [2.362, 2.407, 2.408, 2.448, 2.449, 2.476]}, "ωB97M-V_chemical_potential_less_that_with_no_outer_waters_kJ_per_mol": -22.4}]}, {"species": "C₁₀H₁₂N₂O₈⁴⁻", "spin": "singlet", "ωB97M-V_most_negative_donor's_charge_e": -0.8, "ωB97M-V_levels_eV": {"highest filled": -7.867, "lowest empty": 1.064}, "ωB97M-V_dipole_D": 9.21, "ωB97M-V_SMD_solvation_energy_kJ_per_mol": -2376.1, "B3LYP-D4_zero_point_energy_kJ_per_mol": 605.6, "symmetry_number": 1, "searched": {"relaxations by the learned potential": 352, "constitutions ranked by DFT": 1, "forms that DFT began to relax": 5}, "its_clusters_with_outer_waters": [{"hydrogen_bonds_given_to_the_outer_waters": 0, "hydrogen_bonds_taken_from_them": 13, "ωB97M-V_charge_on_them_e": -1.1, "ωB97M-V_chemical_potential_less_that_with_no_outer_waters_kJ_per_mol": -44.9}, {"hydrogen_bonds_given_to_the_outer_waters": 0, "hydrogen_bonds_taken_from_them": 13, "ωB97M-V_charge_on_them_e": -1.1, "ωB97M-V_chemical_potential_less_that_with_no_outer_waters_kJ_per_mol": -43.7}, {"hydrogen_bonds_given_to_the_outer_waters": 0, "hydrogen_bonds_taken_from_them": 13, "ωB97M-V_charge_on_them_e": -1.13, "ωB97M-V_chemical_potential_less_that_with_no_outer_waters_kJ_per_mol": -47.0}]}, {"species": "[Hg(C₁₀H₁₂N₂O₈)(H₂O)]²⁻", "spin": "singlet", "coordination_number": 7, "shape": "distorted capped trigonal prismatic", "opposite_each_other": ["carboxyl O of C₁₀H₁₂N₂O₈ and carboxyl O of C₁₀H₁₂N₂O₈", "carboxyl O of C₁₀H₁₂N₂O₈ and carboxyl O of C₁₀H₁₂N₂O₈"], "bonds_to_the_centre": [{"donor": "carboxyl O of C₁₀H₁₂N₂O₈", "B3LYP-D4_lengths_Å": [2.37, 2.385, 2.473, 2.652], "ωB97M-V_bond_orders": [0.14, 0.13, 0.1, 0.05]}, {"donor": "amine N of C₁₀H₁₂N₂O₈", "B3LYP-D4_lengths_Å": [2.441, 2.442], "ωB97M-V_bond_orders": [0.13, 0.13]}, {"donor": "H₂O", "B3LYP-D4_lengths_Å": [2.662], "ωB97M-V_bond_orders": [0.06]}], "ωB97M-V_charges_e": {"Hg": 1.44, "C₁₀H₁₂N₂O₈": -3.43, "H₂O": -0.01}, "most_positive_proton": {"on": "O", "ωB97M-V_charge_e": 0.414, "B3LYP-D4_bond_length_Å": 0.97}, "ωB97M-V_levels_eV": {"highest filled": -8.833, "lowest empty": 0.555}, "ωB97M-V_dipole_D": 10.74, "ωB97M-V_SMD_solvation_energy_kJ_per_mol": -756.9, "B3LYP-D4_zero_point_energy_kJ_per_mol": 680.7, "symmetry_number": 0.5, "searched": {"relaxations by the learned potential": 396, "constitutions ranked by DFT": 32, "forms that DFT began to relax": 9}, "other_forms": [{"form": "[Hg(C₁₀H₁₂N₂O₈)]²⁻", "spin": "singlet", "shape": "octahedral", "donors": {"carboxyl O of C₁₀H₁₂N₂O₈": 4, "amine N of C₁₀H₁₂N₂O₈": 2}, "free_energy_above_it_with_no_outer_waters_kJ_per_mol": {"ωB97M-V": -1.1, "PBE0-D3(BJ)": -3.3, "r²SCAN-D4": 3.4, "LC-ωPBE-D3(BJ)": -7.1}}], "B3LYP-D4_harmonic_wavenumbers_cm⁻¹": "26 30 46 50 54 62 67 75 88 99 105 111 117 139 151 162 179 193 200 245 259 273 314 316 342 350 360 363 429 434 439 493 518 532 582 595 599 631 650 658 716 722 735 739 839 864 919 923 924 927 974 981 996 1007 1020 1041 1072 1136 1141 1150 1204 1278 1278 1279 1281 1307 1310 1351 1353 1359 1366 1388 1402 1407 1414 1414 1423 1442 1445 1451 1452 1457 1471 1576 1584 1593 1595 1599 3019 3027 3031 3035 3036 3039 3098 3101 3103 3108 3111 3117 3536 3811", "B3LYP-D4_atoms_Å": "Hg 0.000 0.000 0.000; O 1.213 -1.782 -1.022; C 2.120 -2.290 -0.287; O 2.710 -3.362 -0.544; C 2.500 -1.584 1.027; N 2.206 -0.151 1.032; C 3.159 0.606 0.217; C 2.598 1.872 -0.455; O 1.373 1.902 -0.782; O 3.419 2.788 -0.697; C 2.048 0.434 2.376; C 0.751 0.043 3.083; N -0.475 0.423 2.358; C -1.630 -0.361 2.803; C -1.699 -1.807 2.282; O -1.151 -2.082 1.173; O -2.354 -2.619 2.978; C -0.763 1.858 2.385; C -1.664 2.335 1.232; O -1.671 1.675 0.141; O -2.323 3.380 1.420; H 3.566 -1.780 1.236; H 1.917 -2.079 1.818; H 3.506 -0.031 -0.611; H 4.050 0.881 0.805; H 2.098 1.526 2.266; H 2.893 0.141 3.025; H 0.722 -1.044 3.235; H 0.759 0.503 4.089; H -2.550 0.123 2.439; H -1.691 -0.376 3.905; H 0.178 2.420 2.285; H -1.225 2.160 3.341; O -1.938 -1.246 -1.333; H -1.888 -1.768 -0.502; H -1.481 -1.792 -1.992", "forms_compared_with_outer_waters": {"about": "Each is from its own search, and as DFT left it. Their free energies are by ωB97M-V and the learned potential's vibrations, and are unsure by about 10 kJ/mol. ", "forms": [{"form": "[Hg(C₁₀H₁₂N₂O₈)(H₂O)]²⁻", "spin": "singlet", "shape": "capped trigonal prismatic", "donors": {"carboxyl O of C₁₀H₁₂N₂O₈": 4, "amine N of C₁₀H₁₂N₂O₈": 2, "H₂O": 1}, "free_energy_kJ_per_mol": 0}, {"form": "[Hg(C₁₀H₁₂N₂O₈)]²⁻", "spin": "singlet", "shape": "octahedral", "donors": {"carboxyl O of C₁₀H₁₂N₂O₈": 4, "amine N of C₁₀H₁₂N₂O₈": 2}, "free_energy_kJ_per_mol": 20}]}, "its_clusters_with_outer_waters": [{"hydrogen_bonds_given_to_the_outer_waters": 2, "hydrogen_bonds_taken_from_them": 11, "ωB97M-V_charge_on_them_e": -0.61, "B3LYP-D4_bonds_to_the_centre_Å": {"amine N of C₁₀H₁₂N₂O₈": [2.422, 2.446], "carboxyl O of C₁₀H₁₂N₂O₈": [2.45, 2.544, 2.579, 2.819], "H₂O": [2.287]}, "ωB97M-V_chemical_potential_less_that_with_no_outer_waters_kJ_per_mol": -53.3}], "the_first_cluster's_B3LYP-D4_atoms_Å": "Hg 0.000 0.000 0.000; O 2.118 -1.373 -1.255; C 2.795 -1.692 -0.242; O 3.303 -2.832 -0.043; C 3.024 -0.648 0.853; N 2.243 0.588 0.700; C 2.817 1.478 -0.316; C 1.822 2.444 -0.967; O 0.602 2.137 -1.036; O 2.308 3.500 -1.459; C 2.077 1.297 1.987; C 1.063 0.642 2.920; N -0.299 0.588 2.355; C -1.104 -0.467 2.981; C -0.810 -1.888 2.496; O -0.078 -2.063 1.487; O -1.372 -2.824 3.132; C -0.978 1.884 2.407; C -2.131 2.031 1.410; O -2.224 1.230 0.441; O -2.934 2.982 1.620; H 4.106 -0.424 0.895; H 2.764 -1.123 1.806; H 3.221 0.870 -1.138; H 3.655 2.057 0.106; H 1.770 2.328 1.764; H 3.047 1.359 2.511; H 1.372 -0.385 3.153; H 1.058 1.198 3.874; H -2.167 -0.290 2.762; H -1.000 -0.443 4.080; H -0.261 2.683 2.166; H -1.360 2.094 3.421; O -1.220 -1.187 -1.527; H -1.961 -1.686 -1.072; H -0.636 -1.910 -1.886; O 0.628 5.092 -2.912; H 1.203 5.785 -3.268; H 1.231 4.512 -2.382; O 0.449 -3.178 -2.313; H 1.197 -2.576 -2.065; H 0.385 -3.749 -1.517; O -3.193 -2.597 -0.426; H -2.859 -3.308 0.169; H -3.661 -1.947 0.154; O -6.460 0.833 0.148; H -6.013 1.718 0.107; H -7.146 0.928 0.825; O -3.332 -2.400 4.994; H -2.599 -2.528 4.341; H -2.976 -2.736 5.829; O 3.417 -3.801 2.528; H 3.418 -3.419 1.617; H 2.514 -4.135 2.641; O 4.912 4.298 -1.305; H 3.975 3.979 -1.318; H 4.986 4.807 -0.484; O -2.705 4.785 3.661; H -3.209 4.415 4.401; H -2.768 4.101 2.949; O -5.069 3.176 -0.028; H -5.544 3.970 0.260; H -4.275 3.116 0.568; O -2.218 -4.627 1.247; H -1.863 -4.059 1.975; H -1.425 -4.979 0.811; O -4.269 -0.599 1.067; H -3.558 0.040 0.848; H -5.092 -0.161 0.747; O 0.782 -4.338 0.272; H 0.417 -3.562 0.764; H 1.714 -4.086 0.127"}], "run_times": ["a search by a learned potential (OrbMol-v2, with a cheap continuum), with single points by B3LYP-D4 in C-PCM water in PySCF, 2 runs (3 to 19 atoms): 18 to 191 s each on 8 vCPUs (AMD EPYC).", "relaxation of the likeliest forms by B3LYP-D4 in C-PCM water, in PySCF, 3 runs (19 to 22 atoms): 217 to 479 s each on 8 vCPUs (AMD EPYC, Intel Xeon).", "a search by a learned potential (OrbMol-v2, with a cheap continuum), with single points and forces by B3LYP-D4 in C-PCM water in PySCF (22 atoms): 355 s on 8 vCPUs (AMD EPYC).", "relaxation of the likeliest forms by B3LYP-D4 in C-PCM water, in PySCF (3 atoms): 17 s on 4 vCPUs (AMD EPYC).", "vibrations by B3LYP-D4 in C-PCM water, in PySCF (3 atoms): 5 s on 4 vCPUs (AMD EPYC).", "def2-TZVPD single points in PySCF, in four functionals in SMD water, and in ωB97M-V also in C-PCM and a vacuum, 7 runs (3 to 22 atoms): 11 to 422 s each on 4 vCPUs (AMD EPYC, Intel Xeon).", "vibrations by B3LYP-D4 in C-PCM water, in PySCF, 4 runs (16 to 22 atoms): 173 to 445 s each on 16 vCPUs (AMD EPYC, Intel Xeon).", "a search of outer waters by a learned potential (OrbMol-v2, with a cheap continuum), 9 runs (55 to 72 atoms): 606 to 2,606 s each on 32 vCPUs (AMD EPYC, Intel Xeon).", "relaxation with outer waters by B3LYP-D4 in C-PCM water, in PySCF, 4 runs (55 to 58 atoms): 703 to 918 s each on 16 vCPUs (AMD EPYC, Intel Xeon).", "def2-TZVPD single points in PySCF, in three functionals in SMD water, 2 runs (58 atoms): 706 to 980 s each on 32 vCPUs (AMD EPYC).", "def2-TZVPD single points in PySCF, in three functionals in SMD water, 2 runs (55 atoms): 1,007 to 1,206 s each on 16 vCPUs (AMD EPYC, Intel Xeon).", "vibrations with outer waters by B3LYP-D4 in C-PCM water, in PySCF, 25 runs (55 to 72 atoms): 1,700 to 8,374 s each on 32 vCPUs (AMD EPYC, Intel Xeon).", "a search by a learned potential (OrbMol-v2, with a cheap continuum), with single points by B3LYP-D4 in C-PCM water in PySCF (32 atoms): 749 s on 16 vCPUs (AMD EPYC).", "relaxation of the likeliest forms by B3LYP-D4 in C-PCM water, in PySCF, 2 runs (32 to 39 atoms): 1,535 to 2,851 s each on 16 vCPUs (AMD EPYC, Intel Xeon).", "def2-TZVPD single points in PySCF, in four functionals in SMD water, and in ωB97M-V also in C-PCM and a vacuum, 4 runs (32 atoms): 1,135 to 1,642 s each on 8 vCPUs (AMD EPYC).", "vibrations by B3LYP-D4 in C-PCM water, in PySCF, 3 runs (32 to 36 atoms): 958 to 2,455 s each on 32 vCPUs (AMD EPYC, Intel Xeon).", "relaxation with outer waters by B3LYP-D4 in C-PCM water, in PySCF, 5 runs (68 to 72 atoms): 1,056 to 1,783 s each on 32 vCPUs (AMD EPYC).", "def2-TZVPD single points in PySCF, in three functionals in SMD water, 5 runs (68 to 72 atoms): 1,332 to 2,114 s each on 60 vCPUs (Intel Xeon).", "a search by a learned potential (OrbMol-v2, with a cheap continuum), with single points and forces by B3LYP-D4 in C-PCM water in PySCF (48 atoms): 2,613 s on 16 vCPUs (AMD EPYC).", "def2-TZVPD single points in PySCF, in four functionals in SMD water, and in ωB97M-V also in C-PCM and a vacuum, 4 runs (33 to 36 atoms): 945 to 1,158 s each on 16 vCPUs (AMD EPYC, Intel Xeon)."]}